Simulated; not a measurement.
{"formula": "MgZn", "space_group": "Cmmm", "property": "optical response and colour of a metal", "method": {"name": "r²SCAN", "program": "dft", "known_error": "In our tests on 21 metals, its reflectance near 633 nm missed the measured one by 4 percentage points in the median, but by 19 to 28 in copper, TiN and AuAl₂, and in an earlier test by 38 in VN."}, "notes": ["The spectrum is that of independent particles, without local fields or spin–orbit coupling. The free electrons' damping isn't calculated, but taken as 0.1 eV. The transitions between bands are smeared by 0.1 eV, and their lifetimes, which would smooth peaks and dips, are left out.", "A reflectance is a flat surface's at normal incidence, and the colour is that of its mirror reflection in daylight. They and ε are means over polarisations. The film is free-standing and has that mean ε, and the sunlight is AM1.5G. The sphere is far smaller than the wavelength, and a value for a range is a mean over photon energy. The dip is the lowest clear local minimum from 390 to 750 nm, and its place is only rough.", "The lowest plasmon is taken as the first energy at which ε₁ rises through zero with an ε₂ under 2, or under 5 if that zero is sharp. The strongest peak of energy loss can lie far higher. Over 8 eV ε₁ often grazes zero, so the plasmon can be many eV wide, and another zero could have counted. Its energy hasn't been tested against measurement."], "values": {"unscreened_plasma_energy_of_free_electrons_eV": 7.85, "least_unscreened_plasma_energy_over_polarisations_eV": 7.26, "polarisation_of_plasmon_and_onset": "along c", "lowest_plasmon_eV": 11.89, "interband_onset_eV": null, "reflectance_percent": {"450 nm": 85, "550 nm": 81, "633 nm": 84, "650 nm": 84}, "permittivity_at_633_nm": {"ε1": -30, "ε2": 19}, "dip_in_reflectance": {"wavelength_nm": 520, "reflectance_percent": 79}, "interband_ε2": {"0.5 eV": 67, "0.75 eV": 93, "1 eV": 73, "1.25 eV": 55, "1.5 eV": 33, "2 eV": 17, "3 eV": 6.8, "5 eV": 1.4}, "plasmonic_quality_−ε1/ε2_at_633_nm": 1.6, "colour_CIELAB": {"L*": 92, "a*": 3, "b*": -1, "C*": 3}, "sunlight_absorbed_by_an_opaque_piece_percent": 16, "daylight_through_a_10_nm_film_percent": 16, "width_of_hyperbolic_range_eV": 0.0, "absorption_of_a_small_sphere_in_water_um2_per_um3": {"400 to 700 nm": 6.7, "700 to 1350 nm": 1.4}, "mean_interband_ε2_from_800_to_2500_nm": 66}, "structure": {"cell": {"a": 6.447, "b": 7.063, "c": 3.061}, "sites": [["Mg", "4i", 0, 0.2163, 0], ["Zn", "4h", 0.295, 0, 0.5]], "relaxed_in": "r²SCAN", "starting_structure": "a calculated one from the Alexandria database"}, "ground_state": {"method": "r²SCAN", "program": "dft", "energy_above_hull_meV_per_atom": 44, "magnetic_order": "none"}, "notes_on_the_results": {"notes": ["The free electrons' plasma energy is 7.85 eV (8.0 along a, 7.3 along b and 8.3 along c). The plasmon is given for light polarised along c, where the crystal conducts best. With the transitions between bands, the lowest plasmon lies at 11.89 eV, where that polarisation's ε₁ rises through zero and ε₂, with the free electrons' part, is 0.39.", "Up to 8 eV, the mean ε₂ of the transitions between bands has a local peak of 102 at 0.8 eV. For light polarised along c, the ε₂ of the transitions between bands is already over 1 at 0.3 eV, the lowest energy that is looked at, so no onset is given. A clear window, in which it stays under 1 just above the plasmon, is looked for only where the plasmon lies under 5 eV.", "At 633 nm, depending on the polarisation, it reflects 82% along a, 80% along b and 90% along c, a contrast of 10 points.", "The absorption of a small sphere of it in water has no strong, clear peak between 0.5 and 5 eV, but rises to 115 μm² per μm³ by 5 eV. The sphere's plasmon needs ε₁ near −3.5 and a small ε₂.", "The remaining notes are on the crystal's structure and ground state.", "Another structure of this formula, one built by analogy with a form of MgCo, in space group Fd-3m, lies 42 meV per atom below the crystal."]}, "run_times": {"this_property": ["r²SCAN single point with independent-particle optics (4 atoms, 864 k-points, 432-point k-mesh for the optics, 46 bands, k·p interpolation between the k-points): 43 s on 4 vCPUs (Intel Xeon)."]}}